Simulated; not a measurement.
{"formula": "Cs3In2PuBr9", "space_group": "C2/m", "property": "orbital make-up of the electronic states", "method": {"name": "r²SCAN+U (U = 1 eV on Pu), with Löwdin's projections of the states", "program": "dft", "known_error": "We haven't tested it with a U on an f shell, and without a U another choice of orbitals often changes a share by 10 to 60% of itself, and typically moves a centre by 0.1 eV, or by 0.3 for an early metal's d and 0.7 for a metal's p."}, "notes": ["The DFT code projects the states on free atoms' orbitals, made orthogonal by Löwdin's method, and our own script averages over energy, so counts and shares are approximate.", "A shell's centre is the mean energy of the middle 80% of its filled states, over all its element's atoms, and its marks are the means around their 10% and 90% points. Its count includes its share of the bonds, so a formally empty shell has one too.", "Energies are from the Fermi level, and states are counted down to −12 eV, or −17 for Cs 5p, In 5s, In 5p, Pu 6d and Br 4p. A shell may have gaps between its marks, so its centre is a mean and needn't be a level. Weight in a distant band can pull a mark far out, and the centre too.", "The U lowers the filled states of the shell that it acts on and raises the empty ones, so these figures depend on its size.", "In reality the 5f states of Pu are much changed by spin–orbit coupling and by correlation, which are left out, so their figures are only a rough guide.", "Densities of states are of both spins, and are converged to about 5%, except beside narrow peaks and in dips. Those at the Fermi level are averaged over about 0.1 eV, so beside a steep edge they take in its tail.", "The empty d shell of Cs isn't projected on, though those of Ca, Sr and Ba are. So the other atoms' figures take in part of that weight, and can read up to about a fifth higher than they would beside one of those three.", "The rest of the states lies in shells that aren't named, such as most elements' outer s, or in no orbital, as between the atoms. Most metals' empty p shells aren't projected on, so their neighbours' counts and shares take in part of that weight.", "The d shell of Pu is wide enough to take in part of the neighbours' states, so its weight in the filled states and at the Fermi level can be too high.", "These states are calculated without spin–orbit coupling, which would split Br 4p, Cs 5p and In 5p.", "The remaining notes are on the crystal's structure and ground state.", "The ground state's moments on plutonium are the spins alone, without the orbital moments that spin–orbit coupling brings. The real moments on plutonium, and their order, may be quite different, and in many such metals they vanish.", "r²SCAN+U can choose the wrong magnetic order, or give one to a crystal that really has none."], "caution": "The crystal's structure or ground state is in some doubt; see the notes after the results.", "structure": {"cell": {"a": 14.16, "b": 8.142, "c": 10.409, "beta": 90.07}, "sites": [["Cs", "2a", 0, 0, 0], ["Cs", "4i", 0.3396, 0, 0.3148], ["In", "4i", 0.3314, 0, 0.843], ["Pu", "2c", 0, 0, 0.5], ["Br", "2b", 0, 0.5, 0], ["Br", "4e", 0.25, 0.25, 0], ["Br", "4i", 0.1366, 0, 0.705], ["Br", "8j", 0.1081, 0.2487, 0.3711]], "relaxed_in": "r²SCAN+U (U = 1 eV on Pu)", "starting_structure": "a calculated one from the Alexandria database"}, "values": {"filled_shells": {"Cs 5p": {"electrons_per_atom": 6.0, "centre_eV": -9.0, "lower_mark_eV": -9.1, "upper_mark_eV": -8.9}, "In 5s": {"electrons_per_atom": 1.6, "centre_eV": -3.68, "lower_mark_eV": -7.0, "upper_mark_eV": -0.3}, "In 5p": {"electrons_per_atom": 1.2, "centre_eV": null, "lower_mark_eV": null, "upper_mark_eV": -2.3}, "Pu 6d": {"electrons_per_atom": 1.9, "centre_eV": null, "lower_mark_eV": null, "upper_mark_eV": -3.0}, "Pu 5f": {"electrons_per_atom": 5.3, "centre_eV": -1.72, "lower_mark_eV": -3.2, "upper_mark_eV": -1.2}, "Br 4p": {"electrons_per_atom": 5.4, "centre_eV": -3.3, "lower_mark_eV": -4.5, "upper_mark_eV": -2.5}}, "states_at_the_fermi_level_per_eV_per_atom": 0.19, "mean_states_per_eV_per_atom_in_ranges_from_the_fermi_level": {"−1.5 to 0 eV": 0.26, "−0.3 to 0 eV": 0.19, "0 to 0.3 eV": 0.15, "0 to 1.5 eV": 0.13}, "shares_at_the_fermi_level_percent": {"In 5s": 44, "Br 4p": 33, "In 5p": 9, "Pu 5f": 6, "Pu 6d": 3, "the rest": 5}, "states_at_the_fermi_level_per_eV_per_atom_of_its_element": {"In 5s": 0.64, "In 5p": 0.12, "Pu 6d": 0.074, "Pu 5f": 0.17, "Br 4p": 0.11}}, "ground_state": {"method": "r²SCAN+U", "program": "dft", "energy_above_hull_meV_per_atom": 52, "magnetic_order": "antiferromagnetic", "kind_of_order_is_decided_in_this_method": false}, "notes_on_the_results": {"notes": ["Part of In 5p lies far down, among the s bands, which pull its lower mark down to −15.7 eV, and can pull its centre too, which comes out at −6.40 eV, so neither is given as a value.", "Part of Pu 6d lies far down, among the s bands, which pull its lower mark down to −15.6 eV, and can pull its centre too, which comes out at −5.86 eV, so neither is given as a value.", "Within 1.5 eV of the Fermi level the density of states, per eV and atom and averaged over about 0.1 eV, is highest (0.70) at −1.40 eV. It stays above half of that from −1.53 to −1.12 eV, which reaches beyond those 1.5 eV. Within 1.5 eV of the Fermi level it is lowest (0.000) at the upper end of that range.", "The remaining notes are on the crystal's structure and ground state.", "The crystal's relaxation began in space group P-3m1 with 15 atoms in the primitive cell, and didn't keep that symmetry.", "The magnetic order is undecided, since the lowest states are too close to rank with confidence.", "The electrons with a U may settle in several states, and this is the lowest that a search found in this cell. An order of f orbitals can distort a crystal far more here than it really does.", "The crystal comes out as a metal with its U, which suits insulators: a U favours moments, and an order of charges or orbitals that would open a gap can be missed."]}, "run_times": {"this_property": ["r²SCAN+U single point with density of states (30 atoms, 5×5×5 k-mesh, 10×10×10 k-mesh for the density of states, spin-polarised): 19 min on 16 vCPUs (Intel Xeon)."]}}